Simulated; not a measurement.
{"formula": "Pd2Cu2Ag2Au", "space_group": "C2/m", "property": "plasma frequency and Fermi velocity", "method": {"name": "r²SCAN", "program": "The DFT code and BoltzTraP2 26.3.1", "known_error": "In our tests on 28 metals, its plasma frequencies missed the measured ones by 13% in the median and were mostly too high, most of all in the magnets Fe and FeSn, at 1.7 and 2.6 times the measured."}, "notes": ["BoltzTraP2 interpolated the bands from 4095 irreducible k-points. The sums over the Fermi surface are at 300 K, without spin–orbit coupling. The plasma frequency is Drude's, unscreened. All electrons are taken to have one mean free path λ, which isn't calculated. Correlations that make electrons heavier are left out."], "structure": {"cell": {"a": 8.619, "b": 3.964, "c": 6.255, "beta": 100.22}, "sites": [["Pd", "4i", 0.1441, 0, 0.4284], ["Cu", "4i", 0.2866, 0, 0.8504], ["Ag", "4i", 0.4221, 0, 0.2775], ["Au", "2a", 0, 0, 0]], "relaxed_in": "r²SCAN", "starting_structure": "a calculated one from the Alexandria database"}, "values": {"plasma_frequency_eV": 5.87, "rms_fermi_velocity_1e5_m_per_s": 8.35, "resistivity_times_mean_free_path_1e-16_ohm_m2": 12.6, "lowest_plasma_frequency_eV": 5.43, "highest_plasma_frequency_eV": 6.29, "resistivity_times_mean_free_path_along_best_axis_1e-16_ohm_m2": 10.9, "resistivity_times_mean_free_path_along_worst_axis_1e-16_ohm_m2": 14.4}, "ground_state": {"method": "r²SCAN", "program": "dft", "energy_above_hull_meV_per_atom": 70, "magnetic_order": "none"}, "notes_on_the_results": {"notes": ["The plasma frequency is 6.29 eV at 10° from a, 5.87 along b and 5.43 at 10° from the normal to the ab plane, with a root mean square of 5.87. On their own k-mesh, these sums have 0.28 states per eV and atom at the Fermi level.", "The resistivity times λ is 10.9 × 10⁻¹⁶ Ω m² at 7° from a, 12.8 along b and 14.4 at 7° from the normal to the ab plane, with a harmonic mean of 12.6."]}, "run_times": {"this_property": ["r²SCAN single point with band energies, 11 runs (7 atoms, 480 k-points): from 6 s (bands at 216 k-points) to 16 s (bands at 701 k-points) on 16 vCPUs, summing to 2.2 min.", "BoltzTraP2, band interpolation and Boltzmann transport, 3 runs (7 atoms, 4 bands): from 9 s (216 irreducible k-points) to 13 s (1,403 irreducible k-points) on 4 vCPUs (AMD EPYC), summing to 32 s.", "BoltzTraP2, band interpolation and Boltzmann transport (7 atoms, 4 bands, 4,095 irreducible k-points): 70 s on 32 vCPUs (AMD EPYC).", "Together these used 75 vCPU-minutes."]}}